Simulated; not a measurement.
{"formula": "SrCa2Pt9", "space_group": "R-3m", "property": "Bader charges", "method": {"name": "r²SCAN, with Bader's analysis of the density", "program": "our DFT code", "known_error": "In our tests on over 100 crystals, our DFT code's and VASP's mean charges of an element differed by 0.01 e in the median, and by about 0.3 e at most, in perchlorates, where our DFT code's match a calculation with all the electrons."}, "notes": ["Sites are numbered by element in the order of the structure's list, and are given only where an element's atoms differ by 0.05 e or more.", "A Bader charge is not an oxidation state: in a salt it's usually smaller, and in an alloy it also counts how the atoms share the space.", "Our own script averages the atoms' charges, and gives any maximum of the density on a bond between two like atoms of a non-metal or metalloid to those atoms.", "Electrons between the atoms, as in an electride, count as an atom's unless the density has a maximum there.", "The values leave out spin–orbit coupling."], "values": {"mean_charges_e": {"Sr": 1.45, "Ca": 1.43, "Pt": -0.48}, "charges_of_unlike_sites_e": {"Pt1": -0.59, "Pt2": -0.35, "Pt3": -0.51}, "mean_basin_volumes_Å3": {"Sr": 16.8, "Ca": 12.7, "Pt": 20.1}}, "structure": {"cell": {"a": 5.416, "c": 26.389}, "sites": [["Sr", "3a", 0, 0, 0], ["Ca", "6c", 0, 0, 0.1415], ["Pt", "3b", 0, 0, 0.5], ["Pt", "6c", 0, 0, 0.3318], ["Pt", "18h", 0.1653, 0.8347, 0.2487]], "relaxed_in": "r²SCAN", "starting_structure": "a calculated one from the Open Quantum Materials Database"}, "ground_state": {"method": "r²SCAN", "program": "our DFT code", "energy_above_hull_meV_per_atom": 0, "magnetic_order": "none"}, "run_times": {"this_property": ["Our DFT code, r²SCAN single point with Bader charges (12 atoms, 500 k-points): 45 s on 4 vCPUs (AMD EPYC)."]}}